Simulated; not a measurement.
{"material": "amorphous SiO₂/largely crystalline HfO₂ with an oxide layer of 75% Sn and 25% W", "family": "dipole layers between amorphous silica and largely crystalline hafnia", "design": {"dopant": "Sn", "codopant": "W", "share": 25}, "added_cations_1e14_per_cm2": {"Sn": 5.44, "W": 1.81}, "method": "Learned potentials made this structure. NEP89 quenched the two films, and PET-MAD relaxed them, and then, with every mass set to 25 u, melted the middle of the stack at 5000 K, held it at 3200 K for 4.5 ps, cooled it to 1400 K in 9 ps and then to 100 K, and relaxed it. r²SCAN at 500 eV (PAW, Γ point, dipole correction) then relaxed it for up to 12 steps, towards 0.12 eV/Å. Atoms tagged 0 stayed where the potentials put them, and those tagged 2 moved as one body. The undoped stacks' and crystalline oxides' values were calculated beforehand in the DFT code, with the same PAW files. A threshold shift is the vacuum step of a blank, which is the same stack with a layer of HfO₂, less this stack's.", "check_against_measurements": "This method missed its check: for six elements, differences between mean shifts were 0.32 V off, where 0.25 was allowed and predicting no change gives 0.44. That supports a large change's direction, and not its size. The other quantities are unchecked. No measured shift was compared for Sn. No measured shift was compared for W.", "limits": "There is no silicon channel, gate metal or fixed charge, and the layer was put at the interface by hand. The potentials have no explicit long-range electrostatics. PET-MAD's energies favour large dipoles more than r²SCAN's do, so it probably exaggerates differences between layers. The slab's free faces can set its gap. The melt's height is fixed by an assumed volume for each oxide, which the added thickness mostly repeats.", "note": "This is one small glass. Its step scatters from glass to glass by 0.6 to 1.2 V, depending on the layer, so only the mean of many is a prediction. A state's shares are as the DFT code divides it among the atoms, and another division would give other shares.", "zero_of_the_shifts": "The blank only adds HfO₂ to HfO₂, which should shift nothing, yet its vacuum step lies 0.26 ± 0.05 V from that of the stack with no layer, for an unknown cause. So the zero of these shifts is unsure by about that much, and those from the blank were mostly more negative than the measured ones. This layer's mean shift is negative from the blank and positive from the stack with no layer, so the calculation doesn't show which way it moves a threshold.", "threshold_shift_of_all_cells_V": {"mean": -0.111, "standard_error": 0.076, "cells": 116, "mean_from_the_stack_with_no_layer": 0.153}, "r2SCAN": {"vacuum_step_hafnia_less_silica_eV": -1.657, "slab_gap_eV": 3.196, "highest_filled_state_shares": {"O": 0.95, "Si": 0.0, "Hf": 0.04, "Sn": 0.01, "W": 0.0}, "lowest_empty_state_shares": {"O": 0.56, "Si": 0.02, "Hf": 0.07, "Sn": 0.26, "W": 0.09}, "threshold_shift_V": 0.03, "largest_force_left_eV_per_angstrom": 0.065, "dopants": {"Sn": {"effective_coordination_number": 4.85, "oxygen_bond_angstrom": 2.015, "share_of_its_oxygens_on_Si": 0.23, "share_of_its_oxygens_on_Hf": 0.58}, "W": {"effective_coordination_number": 4.33, "oxygen_bond_angstrom": 1.808, "share_of_its_oxygens_on_Si": 0.11, "share_of_its_oxygens_on_Hf": 0.44}}, "Si_O_Si_bridges": 43, "oxygens_on_one_Si": 10, "O_O_bonds": 0}, "structure_from_the_learned_potentials": {"cell_angstrom": [10.5, 10.5, 30.0], "elements": "O O O Si O Si Si Si O O O O O O Si O Si Si O O O O O O Si O Si O O Si Si Si O Si O O O Si Si O O O O O O O O Si O O O Si O Si O O O O O O Si O Si O Si O Si O Si O Si O O O O O O O Hf O O O O O O Hf Hf Hf O Hf O Hf O O Hf O O O O O O O O O O Hf O O Hf O O O O Hf O Hf Hf O O O O Hf O Hf O O Hf O O O Hf Hf O O Hf Hf Hf Hf O Hf Hf O O Hf O O O O Sn O Sn O O W O O O O O W O O O Sn O O Sn Sn Sn O", "tags": "10100011111111100111100011000101010111110011101110101110000000100111000011211211212212221111122212121121122211221111222221211221111121222221222111111111111111111111111111", "positions_angstrom": [[4.397, 5.968, 10.602], [4.009, 0.845, 5.923], [1.706, 1.504, 12.008], [4.506, 9.771, 6.038], [3.148, 3.468, 6.39], [2.521, 4.906, 6.987], [3.192, 5.061, 9.964], [9.222, 2.948, 9.413], [3.934, 3.332, 13.754], [9.725, 5.952, 11.291], [9.567, 1.98, 12.47], [0.076, 8.979, 13.084], [1.689, 5.436, 10.348], [7.7, 7.31, 12.468], [6.833, 1.294, 16.642], [4.399, 2.02, 8.283], [7.486, 9.611, 6.229], [4.891, 3.058, 9.43], [8.6, 8.564, 14.818], [4.359, 0.587, 11.901], [0.504, 7.35, 15.086], [7.993, 0.663, 6.088], [10.472, 0.589, 6.472], [8.596, 8.468, 5.815], [5.739, 0.628, 11.025], [7.274, 6.013, 10.336], [9.773, 7.464, 6.371], [3.448, 8.718, 5.327], [9.188, 4.302, 8.5], [2.871, 0.458, 12.562], [3.411, 1.947, 6.985], [8.406, 6.905, 11.083], [0.634, 7.739, 5.481], [0.459, 2.532, 11.763], [2.069, 1.305, 7.644], [2.468, 9.396, 12.269], [1.424, 6.795, 12.505], [10.18, 8.745, 14.65], [0.749, 5.551, 11.671], [8.136, 2.983, 10.59], [2.666, 6.396, 6.279], [0.243, 10.16, 8.868], [8.864, 8.212, 10.159], [3.57, 3.517, 10.283], [0.776, 4.053, 12.353], [9.349, 5.873, 6.298], [5.808, 9.891, 9.97], [1.218, 8.378, 12.086], [0.86, 8.312, 10.497], [8.902, 1.745, 8.366], [5.759, 2.078, 10.327], [9.834, 4.478, 7.012], [5.742, 4.428, 9.046], [7.984, 2.211, 12.021], [0.158, 2.703, 10.163], [1.863, 9.152, 7.167], [10.144, 7.732, 7.948], [6.03, 9.548, 5.456], [9.42, 3.087, 6.206], [0.948, 4.583, 7.16], [9.185, 1.55, 6.766], [3.348, 5.159, 8.344], [5.793, 5.965, 9.714], [7.209, 9.273, 7.792], [2.166, 7.961, 6.052], [7.131, 0.8, 11.904], [10.247, 8.627, 9.342], [7.222, 3.22, 13.028], [1.078, 0.036, 7.528], [4.611, 9.432, 7.635], [5.838, 8.989, 8.59], [5.655, 7.423, 8.978], [8.562, 7.922, 20.854], [7.286, 6.522, 18.934], [1.782, 4.257, 24.621], [10.18, 6.964, 17.49], [10.004, 5.94, 19.967], [4.221, 0.748, 24.671], [9.992, 7.859, 19.326], [6.07, 9.274, 19.05], [1.818, 2.51, 22.664], [3.883, 3.51, 16.479], [1.781, 0.757, 24.617], [7.034, 7.752, 24.622], [5.04, 8.058, 17.252], [5.659, 4.251, 23.148], [0.411, 4.254, 23.146], [8.327, 6.0, 24.246], [0.623, 3.82, 21.054], [6.623, 2.689, 20.194], [8.221, 1.067, 20.429], [1.633, 5.668, 20.503], [2.821, 8.997, 15.753], [4.224, 4.25, 24.672], [5.659, 0.749, 23.149], [9.472, 0.753, 24.673], [5.837, 1.976, 15.556], [1.82, 9.502, 22.663], [7.415, 7.047, 16.424], [9.475, 4.252, 24.671], [8.608, 9.264, 18.699], [3.625, 9.077, 19.664], [9.79, 2.505, 22.856], [9.013, 4.657, 17.017], [6.091, 4.439, 21.024], [8.325, 9.5, 24.247], [9.795, 9.505, 22.858], [4.542, 2.5, 22.858], [7.422, 9.651, 20.546], [3.022, 6.538, 19.449], [7.069, 6.003, 22.662], [9.793, 6.002, 22.852], [3.115, 0.82, 20.616], [4.822, 7.41, 19.372], [5.82, 7.661, 21.054], [10.021, 2.847, 16.826], [8.324, 2.502, 24.248], [4.544, 9.499, 22.855], [7.07, 9.496, 22.664], [7.034, 4.254, 24.618], [1.783, 7.751, 24.615], [4.568, 0.42, 19.168], [1.82, 5.999, 22.659], [7.21, 8.762, 17.385], [9.033, 5.731, 14.617], [4.544, 6.0, 22.855], [0.408, 0.756, 23.148], [5.817, 0.691, 20.921], [2.009, 4.003, 19.014], [5.071, 5.629, 18.124], [1.897, 9.714, 20.496], [2.539, 2.792, 20.718], [9.475, 7.75, 24.668], [0.544, 0.821, 21.024], [0.411, 7.751, 23.143], [5.662, 7.749, 23.148], [3.075, 5.999, 24.244], [3.074, 2.502, 24.247], [4.224, 7.749, 24.672], [7.905, 5.8, 20.705], [3.075, 9.498, 24.246], [7.067, 2.5, 22.665], [7.031, 0.751, 24.618], [6.99, 5.205, 17.36], [6.875, 3.615, 18.443], [1.251, 1.802, 16.134], [2.94, 0.688, 14.172], [0.794, 4.506, 15.937], [7.394, 6.993, 14.373], [0.958, 9.439, 18.673], [9.778, 2.334, 20.463], [3.187, 4.48, 21.258], [6.204, 1.244, 18.159], [10.209, 5.919, 15.976], [3.394, 6.254, 15.775], [0.929, 7.868, 20.886], [8.43, 3.785, 20.581], [8.33, 1.928, 16.465], [6.435, 5.123, 15.232], [4.142, 7.785, 15.699], [5.44, 7.787, 14.419], [3.255, 0.584, 17.63], [10.34, 2.25, 18.583], [1.623, 10.282, 16.883], [6.877, 10.226, 16.213], [4.417, 2.66, 19.531], [5.796, 3.495, 14.327], [2.987, 2.349, 15.224], [3.823, 4.165, 18.29], [0.1, 9.872, 15.73]]}, "structure_after_r2SCAN": {"cell_angstrom": [10.5, 10.5, 30.0], "elements": "O O O Si O Si Si Si O O O O O O Si O Si Si O O O O O O Si O Si O O Si Si Si O Si O O O Si Si O O O O O O O O Si O O O Si O Si O O O O O O Si O Si O Si O Si O Si O Si O O O O O O O Hf O O O O O O Hf Hf Hf O Hf O Hf O O Hf O O O O O O O O O O Hf O O Hf O O O O Hf O Hf Hf O O O O Hf O Hf O O Hf O O O Hf Hf O O Hf Hf Hf Hf O Hf Hf O O Hf O O O O Sn O Sn O O W O O O O O W O O O Sn O O Sn Sn Sn O", "tags": "10100011111111100111100011000101010111110011101110101110000000100111000011211211212212221111122212121121122211221111222221211221111121222221222111111111111111111111111111", "positions_angstrom": [[4.458, 5.938, 10.601], [4.009, 0.845, 5.923], [1.814, 1.494, 11.998], [4.506, 9.771, 6.038], [3.148, 3.468, 6.39], [2.521, 4.906, 6.987], [3.238, 5.049, 9.959], [9.275, 2.941, 9.403], [4.062, 3.152, 13.748], [9.772, 5.942, 11.224], [9.687, 1.891, 12.414], [0.049, 8.992, 12.873], [1.736, 5.421, 10.327], [7.723, 7.336, 12.328], [7.02, 1.399, 16.475], [4.399, 2.02, 8.283], [7.486, 9.611, 6.229], [4.924, 3.04, 9.424], [8.651, 8.64, 14.711], [4.443, 0.549, 11.915], [0.575, 7.473, 14.9], [7.993, 0.663, 6.088], [10.472, 0.589, 6.472], [8.596, 8.468, 5.815], [5.801, 0.616, 11.02], [7.337, 5.993, 10.235], [9.773, 7.464, 6.371], [3.448, 8.718, 5.327], [9.188, 4.302, 8.5], [2.956, 0.442, 12.581], [3.411, 1.947, 6.985], [8.465, 6.892, 10.98], [0.634, 7.739, 5.481], [0.559, 2.503, 11.725], [2.069, 1.305, 7.644], [2.517, 9.38, 12.27], [1.465, 6.794, 12.447], [10.226, 8.837, 14.46], [0.786, 5.536, 11.634], [8.21, 2.964, 10.596], [2.666, 6.396, 6.279], [0.243, 10.16, 8.868], [8.922, 8.23, 10.134], [3.619, 3.51, 10.292], [0.806, 4.038, 12.309], [9.349, 5.873, 6.298], [5.836, 9.882, 9.963], [1.277, 8.371, 11.994], [0.964, 8.281, 10.399], [8.902, 1.745, 8.366], [5.803, 2.07, 10.323], [9.834, 4.478, 7.012], [5.762, 4.413, 9.01], [8.11, 2.143, 11.998], [0.23, 2.684, 10.121], [1.863, 9.152, 7.167], [10.144, 7.732, 7.948], [6.03, 9.548, 5.456], [9.42, 3.087, 6.206], [0.948, 4.583, 7.16], [9.185, 1.55, 6.766], [3.348, 5.159, 8.344], [5.83, 5.952, 9.674], [7.209, 9.273, 7.792], [2.166, 7.961, 6.052], [7.212, 0.766, 11.868], [10.293, 8.627, 9.318], [7.425, 3.153, 13.055], [1.078, 0.036, 7.528], [4.611, 9.432, 7.635], [5.838, 8.989, 8.59], [5.655, 7.423, 8.978], [8.752, 7.991, 20.623], [7.626, 6.566, 18.691], [1.962, 4.303, 24.354], [10.409, 6.989, 17.286], [10.184, 5.983, 19.757], [4.401, 0.794, 24.404], [10.134, 7.891, 19.054], [6.248, 9.326, 18.752], [1.998, 2.556, 22.398], [4.02, 3.721, 16.418], [1.961, 0.803, 24.351], [7.214, 7.797, 24.355], [5.243, 8.094, 16.979], [5.839, 4.297, 22.881], [0.591, 4.3, 22.879], [8.507, 6.046, 23.979], [0.797, 3.879, 20.817], [6.794, 2.735, 19.958], [8.396, 1.093, 20.224], [1.776, 5.718, 20.228], [2.871, 8.895, 15.634], [4.404, 4.296, 24.405], [5.839, 0.795, 22.882], [9.652, 0.799, 24.407], [5.89, 2.11, 15.529], [2.0, 9.548, 22.397], [7.592, 7.062, 16.227], [9.655, 4.298, 24.404], [8.777, 9.316, 18.427], [3.76, 9.138, 19.308], [9.97, 2.551, 22.589], [9.203, 4.72, 16.757], [6.261, 4.489, 20.769], [8.505, 9.546, 23.98], [9.975, 9.551, 22.591], [4.722, 2.546, 22.591], [7.592, 9.686, 20.273], [3.209, 6.475, 19.058], [7.249, 6.048, 22.395], [9.973, 6.048, 22.585], [3.252, 0.875, 20.23], [5.008, 7.517, 19.084], [5.98, 7.753, 20.771], [10.225, 2.9, 16.57], [8.504, 2.548, 23.982], [4.724, 9.545, 22.589], [7.25, 9.542, 22.398], [7.214, 4.3, 24.351], [1.963, 7.797, 24.348], [4.767, 0.489, 18.884], [2.0, 6.045, 22.392], [7.419, 8.847, 17.061], [9.195, 5.781, 14.364], [4.724, 6.046, 22.588], [0.588, 0.801, 22.881], [5.952, 0.717, 20.642], [2.11, 4.026, 18.787], [5.374, 5.714, 18.01], [2.047, 9.773, 20.201], [2.718, 2.852, 20.453], [9.655, 7.796, 24.401], [0.719, 0.874, 20.759], [0.591, 7.797, 22.876], [5.842, 7.795, 22.882], [3.255, 6.045, 23.977], [3.254, 2.547, 23.98], [4.404, 7.795, 24.405], [8.125, 5.83, 20.469], [3.255, 9.544, 23.979], [7.247, 2.546, 22.398], [7.211, 0.796, 24.351], [7.196, 5.233, 17.156], [7.176, 3.657, 18.247], [1.461, 1.847, 16.044], [3.066, 0.618, 14.195], [0.976, 4.583, 15.674], [7.513, 6.995, 14.208], [1.132, 9.57, 18.381], [9.94, 2.38, 20.226], [3.382, 4.555, 20.943], [6.46, 1.317, 18.015], [10.37, 5.963, 15.735], [3.624, 6.223, 15.585], [1.152, 7.9, 20.561], [8.619, 3.826, 20.419], [8.491, 2.029, 16.198], [6.581, 5.175, 15.029], [4.278, 7.787, 15.475], [5.571, 7.842, 14.2], [3.585, 0.688, 17.105], [10.434, 2.335, 18.345], [1.769, 10.341, 16.572], [6.997, 10.356, 15.98], [4.596, 2.739, 19.27], [5.894, 3.555, 14.161], [3.468, 2.141, 15.433], [3.95, 4.419, 18.206], [0.194, 10.011, 15.459]]}, "run_times": ["melt and quench of 2 cells with the learned potential PET-MAD, 64 runs (170 atoms): 2,104 to 5,144 s each on 4 vCPUs (AMD EPYC, Intel Xeon).", "r²SCAN relaxation, 128 runs (170 atoms): 124 to 938 s each on 16 vCPUs (AMD EPYC, Intel Xeon).", "HSE06 single point, 3 runs (170 atoms): 432 to 1,078 s each on 16 vCPUs (AMD EPYC, Intel Xeon)."]}